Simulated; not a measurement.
{"material": "amorphous SiO₂/largely crystalline HfO₂ with an oxide layer of Ta, at 3.6×10¹⁴ cations/cm²", "family": "thinner and thicker dipole layers between amorphous silica and largely crystalline hafnia", "design": {"dopant": "Ta", "codopant": null, "share": 50, "cations": 4}, "added_cations_1e14_per_cm2": {"Ta": 3.63}, "method": "Learned potentials made this structure. NEP89 quenched the two films, and PET-MAD relaxed them, and then, with every mass set to 25 u, melted the middle of the stack at 5000 K, held it at 3200 K for 4.5 ps, cooled it to 1400 K in 9 ps and then to 100 K, and relaxed it. r²SCAN at 500 eV (PAW, Γ point, dipole correction) then relaxed it for up to 12 steps, towards 0.12 eV/Å. Atoms tagged 0 stayed where the potentials put them, and those tagged 2 moved as one body. The undoped stacks' and crystalline oxides' values were calculated beforehand in the DFT code, with the same PAW files. A threshold shift is the vacuum step of a blank, which is the same stack with a layer of HfO₂, less this stack's. The blank's layer has as many cations as this one. What HSE06 adds to the blank is taken from a blank with eight. No cell was tested for whether bonds still join the silica to the hafnia.", "check_against_measurements": "At this dose the method failed its check. With La, Al and Y, mean shifts from the blank were 0.165 V off, where predicting no shift gives 0.166, though the three came out in the measured order. From the stack with no layer, which wasn't the check's zero, they were 0.05 V off. The measured values were interpolated or scaled from other doses, and the other elements and quantities are unchecked at this one. Measured with Ta alone, in other stacks: about +0.1 V from a cap of unknown dose (Sato et al., VLSI Symposium 2008).", "limits": "There is no silicon channel, gate metal or fixed charge, and the layer was put at the interface by hand. The potentials have no explicit long-range electrostatics. PET-MAD's energies favour large dipoles more than r²SCAN's do, so it probably exaggerates differences between layers. The slab's free faces can set its gap. The melt's height is fixed by an assumed volume for each oxide, which the added thickness mostly repeats.", "note": "This is one small glass. Its step scatters from glass to glass by 0.6 to 1.2 V, depending on the layer, so only the mean of many is a prediction. A state's shares are as the DFT code divides it among the atoms, and another division would give other shares.", "zero_of_the_shifts": "The blank only adds HfO₂ to HfO₂, which should shift nothing, yet its vacuum step lies 0.21 ± 0.05 V from that of the stack with no layer, for an unknown cause. So the zero of these shifts is unsure by about that much, and those from the blank were mostly more negative than the measured ones.", "threshold_shift_of_all_cells_V": {"mean": -0.264, "standard_error": 0.068, "cells": 128, "mean_from_the_stack_with_no_layer": -0.051}, "r2SCAN": {"vacuum_step_hafnia_less_silica_eV": -1.858, "slab_gap_eV": 3.809, "highest_filled_state_shares": {"Si": 0.0, "O": 0.94, "Hf": 0.06, "Ta": 0.0}, "lowest_empty_state_shares": {"Si": 0.01, "O": 0.39, "Hf": 0.1, "Ta": 0.51}, "threshold_shift_V": -0.115, "largest_force_left_eV_per_angstrom": 0.116, "dopants": {"Ta": {"effective_coordination_number": 5.34, "oxygen_bond_angstrom": 1.958, "share_of_its_oxygens_on_Si": 0.5, "share_of_its_oxygens_on_Hf": 0.39}}, "Si_O_Si_bridges": 40, "oxygens_on_one_Si": 16, "O_O_bonds": 0}, "structure_from_the_learned_potentials": {"cell_angstrom": [10.5, 10.5, 28.0], "elements": "Si O O O O O Si Si Si O O Si O O O O Si O Si O O Si Si O O O Si O O Si O O Si Si O Si O Si O O Si Si Si O O O O O Si O O O O O O O O O Si O O O Si O Si O Si O O O Si O Hf Hf Hf O O O O O O O O O O O O Hf Hf Hf O O Hf Hf Hf O Hf Hf O Hf Hf O O O O O Hf O O O Hf Hf O Hf O O O Hf O Hf O O O O O O O O Hf O O O O O O Hf Hf Hf O Hf O O O O O O Ta O Ta Ta O O O Ta O O O O", "tags": "11100010111010010101100000010100011110001100100101010010101101101001010122221122211221111112112221212121112211112111221221111222221221212221112211111111111111", "positions_angstrom": [[9.542, 5.335, 11.268], [8.936, 5.165, 9.78], [4.437, 0.255, 9.676], [1.648, 9.165, 5.525], [3.771, 7.743, 5.147], [7.476, 1.032, 5.788], [5.742, 2.572, 13.891], [8.667, 5.42, 8.201], [8.001, 3.783, 15.831], [0.742, 0.416, 12.515], [4.665, 6.097, 13.112], [5.131, 8.196, 5.934], [0.335, 8.469, 11.658], [7.151, 5.95, 8.081], [3.136, 3.356, 7.09], [7.492, 4.826, 16.954], [9.757, 3.975, 6.179], [9.5, 8.907, 13.764], [4.71, 3.02, 7.063], [1.05, 2.808, 11.266], [2.051, 4.24, 9.31], [0.182, 9.459, 6.141], [2.316, 7.725, 5.844], [6.136, 0.165, 7.81], [9.752, 8.157, 5.804], [8.655, 4.036, 7.368], [6.038, 0.501, 6.251], [2.153, 9.884, 10.408], [9.465, 2.635, 5.374], [1.739, 4.252, 10.907], [4.958, 1.707, 6.124], [1.26, 6.576, 5.424], [10.224, 6.617, 5.989], [3.706, 9.487, 10.407], [5.87, 6.301, 15.418], [3.652, 4.847, 13.336], [9.746, 9.997, 18.794], [5.891, 5.716, 7.092], [1.317, 1.88, 8.392], [0.708, 3.971, 6.896], [5.6, 1.176, 9.015], [5.389, 7.097, 14.159], [0.189, 0.71, 8.551], [9.818, 6.382, 7.56], [6.95, 10.43, 12.109], [0.458, 9.828, 7.717], [9.933, 0.17, 5.425], [3.002, 4.515, 11.877], [9.016, 1.282, 6.142], [2.581, 5.366, 14.466], [6.062, 6.858, 5.918], [10.341, 0.228, 10.053], [9.345, 1.273, 7.762], [4.539, 5.926, 7.984], [3.764, 7.972, 9.755], [2.402, 7.455, 7.454], [6.467, 8.063, 13.466], [9.585, 5.311, 5.251], [0.754, 9.963, 11.169], [6.318, 2.476, 12.374], [4.741, 8.423, 7.505], [4.219, 9.473, 11.93], [9.99, 7.656, 12.809], [5.104, 2.772, 8.607], [7.228, 1.404, 11.548], [5.697, 9.625, 5.428], [1.774, 3.389, 7.961], [9.319, 4.071, 12.263], [5.662, 4.224, 6.493], [8.984, 6.711, 11.948], [3.788, 7.325, 8.26], [6.832, 1.472, 9.998], [4.346, 4.565, 22.413], [7.846, 9.818, 22.431], [6.096, 1.901, 21.316], [7.846, 0.786, 21.039], [2.544, 7.397, 19.211], [9.613, 7.52, 19.188], [6.098, 8.523, 22.8], [4.347, 3.312, 20.828], [7.85, 8.567, 20.846], [5.496, 1.047, 14.449], [1.688, 8.752, 14.307], [6.094, 5.712, 22.846], [6.093, 0.466, 22.852], [4.38, 2.272, 17.205], [6.187, 2.177, 19.057], [2.657, 6.111, 17.559], [4.31, 8.83, 18.757], [6.119, 6.28, 17.394], [5.893, 7.461, 19.169], [4.346, 0.785, 21.031], [5.563, 9.804, 13.278], [0.77, 3.591, 18.718], [4.346, 9.819, 22.428], [0.846, 0.786, 21.032], [0.846, 4.566, 22.418], [7.924, 3.729, 18.774], [4.348, 8.565, 20.844], [5.987, 0.87, 17.501], [7.844, 4.565, 22.416], [10.347, 10.014, 16.271], [2.596, 0.469, 22.849], [8.166, 2.529, 16.938], [4.336, 10.176, 17.017], [1.154, 4.97, 16.723], [2.598, 7.155, 21.325], [9.592, 3.273, 22.791], [9.533, 2.151, 19.172], [9.65, 4.673, 18.784], [4.413, 3.654, 18.747], [0.732, 8.602, 18.73], [9.599, 8.525, 22.802], [7.889, 8.845, 18.678], [6.156, 4.759, 19.016], [7.757, 10.487, 17.222], [7.847, 6.04, 21.033], [9.595, 1.904, 21.32], [9.922, 1.381, 14.354], [9.598, 7.156, 21.326], [2.598, 5.714, 22.846], [0.859, 2.078, 17.267], [5.999, 9.988, 18.949], [1.577, 7.865, 16.847], [2.67, 2.183, 19.197], [2.597, 3.274, 22.784], [0.841, 3.313, 20.834], [9.597, 0.468, 22.853], [2.596, 1.902, 21.314], [7.846, 3.313, 20.831], [6.889, 3.297, 14.796], [9.596, 5.714, 22.846], [0.848, 6.038, 21.032], [0.143, 6.558, 13.867], [0.846, 8.564, 20.844], [9.551, 0.981, 17.434], [0.846, 9.82, 22.427], [6.097, 7.156, 21.324], [6.095, 3.271, 22.785], [2.702, 1.122, 17.453], [4.324, 5.077, 17.286], [7.558, 7.668, 17.231], [4.347, 6.038, 21.027], [2.596, 8.526, 22.798], [2.246, 0.228, 15.612], [2.499, 4.685, 18.985], [0.668, 5.01, 14.836], [2.386, 9.952, 18.574], [10.278, 2.402, 12.637], [0.256, 10.149, 14.469], [4.32, 8.396, 14.593], [0.668, 5.451, 11.14], [8.797, 1.65, 11.759], [2.865, 8.905, 15.749], [4.422, 3.511, 13.873], [4.098, 7.641, 17.106], [9.378, 4.327, 15.247], [0.921, 3.469, 13.859]]}, "structure_after_r2SCAN": {"cell_angstrom": [10.5, 10.5, 28.0], "elements": "Si O O O O O Si Si Si O O Si O O O O Si O Si O O Si Si O O O Si O O Si O O Si Si O Si O Si O O Si Si Si O O O O O Si O O O O O O O O O Si O O O Si O Si O Si O O O Si O Hf Hf Hf O O O O O O O O O O O O Hf Hf Hf O O Hf Hf Hf O Hf Hf O Hf Hf O O O O O Hf O O O Hf Hf O Hf O O O Hf O Hf O O O O O O O O Hf O O O O O O Hf Hf Hf O Hf O O O O O O Ta O Ta Ta O O O Ta O O O O", "tags": "11100010111010010101100000010100011110001100100101010010101101101001010122221122211221111112112221212121112211112111221221111222221221212221112211111111111111", "positions_angstrom": [[9.504, 5.46, 11.248], [8.905, 5.157, 9.783], [4.25, 0.299, 9.497], [1.648, 9.165, 5.525], [3.771, 7.743, 5.147], [7.476, 1.032, 5.788], [5.566, 2.669, 13.861], [8.667, 5.42, 8.201], [7.716, 4.055, 15.63], [0.52, 0.553, 12.562], [4.438, 6.217, 12.929], [5.131, 8.196, 5.934], [0.186, 8.589, 11.649], [7.151, 5.95, 8.081], [3.136, 3.356, 7.09], [7.147, 5.095, 16.723], [9.757, 3.975, 6.179], [9.307, 8.968, 13.774], [4.71, 3.02, 7.063], [0.889, 2.909, 11.248], [2.009, 4.277, 9.282], [0.182, 9.459, 6.141], [2.316, 7.725, 5.844], [6.136, 0.165, 7.81], [9.752, 8.157, 5.804], [8.655, 4.036, 7.368], [6.038, 0.501, 6.251], [2.177, 9.948, 10.697], [9.465, 2.635, 5.374], [1.629, 4.314, 10.852], [4.958, 1.707, 6.124], [1.26, 6.576, 5.424], [10.224, 6.617, 5.989], [3.7, 9.549, 10.388], [5.445, 6.373, 15.266], [3.492, 4.928, 13.253], [9.244, 10.339, 18.7], [5.891, 5.716, 7.092], [1.317, 1.88, 8.392], [0.708, 3.971, 6.896], [5.526, 1.156, 8.984], [5.126, 7.219, 13.996], [0.189, 0.71, 8.551], [9.818, 6.382, 7.56], [7.197, 10.456, 12.316], [0.458, 9.828, 7.717], [9.933, 0.17, 5.425], [2.901, 4.509, 11.805], [9.016, 1.282, 6.142], [2.378, 5.418, 14.338], [6.062, 6.858, 5.918], [10.352, 0.292, 10.066], [9.345, 1.273, 7.762], [4.539, 5.926, 7.984], [3.709, 8.029, 9.745], [2.402, 7.455, 7.454], [6.344, 8.118, 13.443], [9.585, 5.311, 5.251], [0.693, 10.064, 11.247], [5.962, 2.238, 12.346], [4.741, 8.423, 7.505], [4.491, 9.65, 11.796], [9.842, 7.778, 12.78], [5.104, 2.772, 8.607], [7.138, 1.384, 11.578], [5.697, 9.625, 5.428], [1.774, 3.389, 7.961], [9.355, 4.282, 12.36], [5.662, 4.224, 6.493], [8.88, 6.83, 11.869], [3.788, 7.325, 8.26], [6.708, 1.293, 10.052], [3.887, 4.876, 22.17], [7.387, 10.129, 22.188], [5.636, 2.212, 21.073], [7.387, 1.097, 20.796], [2.1, 7.714, 18.978], [9.184, 7.838, 18.9], [5.638, 8.835, 22.557], [3.888, 3.624, 20.585], [7.39, 8.878, 20.602], [5.469, 1.228, 14.698], [1.479, 8.965, 14.08], [5.634, 6.024, 22.602], [5.633, 0.778, 22.609], [3.904, 2.506, 16.964], [5.756, 2.465, 18.741], [2.279, 6.389, 17.409], [3.885, 9.122, 18.541], [5.728, 6.526, 17.22], [5.491, 7.772, 18.964], [3.887, 1.096, 20.788], [5.64, 9.928, 13.305], [0.356, 3.884, 18.489], [3.886, 10.131, 22.185], [0.386, 1.098, 20.788], [0.386, 4.878, 22.175], [7.503, 3.987, 18.538], [3.889, 8.876, 20.601], [5.564, 1.151, 17.117], [7.385, 4.876, 22.173], [10.086, 10.074, 16.379], [2.136, 0.781, 22.606], [7.752, 2.773, 16.698], [3.878, 10.4, 16.709], [0.811, 5.197, 16.581], [2.138, 7.466, 21.082], [9.133, 3.584, 22.548], [9.077, 2.442, 18.929], [9.228, 4.949, 18.57], [3.998, 3.892, 18.512], [0.243, 8.966, 18.4], [9.14, 8.837, 22.558], [7.42, 9.139, 18.438], [5.749, 5.042, 18.799], [7.354, 10.736, 16.964], [7.387, 6.352, 20.79], [9.136, 2.215, 21.077], [9.578, 1.436, 14.369], [9.138, 7.468, 21.083], [2.138, 6.025, 22.603], [0.42, 2.332, 17.046], [5.534, 10.305, 18.626], [1.311, 8.11, 16.576], [2.216, 2.476, 18.95], [2.138, 3.585, 22.54], [0.382, 3.624, 20.591], [9.138, 0.78, 22.61], [2.137, 2.214, 21.071], [7.386, 3.625, 20.588], [6.752, 3.597, 14.446], [9.136, 6.025, 22.603], [0.388, 6.349, 20.789], [0.032, 6.686, 13.793], [0.387, 8.875, 20.601], [9.126, 1.229, 17.244], [0.386, 10.131, 22.184], [5.637, 7.467, 21.081], [5.635, 3.583, 22.542], [2.237, 1.379, 17.226], [3.912, 5.324, 17.113], [7.096, 7.964, 16.974], [3.888, 6.35, 20.784], [2.137, 8.837, 22.555], [1.806, 0.411, 15.408], [2.078, 4.975, 18.825], [0.457, 5.089, 14.706], [1.987, 10.247, 18.391], [10.155, 2.51, 12.652], [-0.012, 10.274, 14.512], [4.124, 8.566, 14.387], [0.626, 5.572, 11.069], [8.612, 1.979, 11.704], [2.648, 9.1, 15.533], [4.244, 3.591, 13.826], [3.785, 7.869, 16.916], [9.146, 4.521, 15.122], [0.786, 3.397, 13.966]]}, "run_times": ["melt and quench of 2 cells with the learned potential PET-MAD, 64 runs (158 atoms): 1,997 to 5,531 s each on 4 vCPUs (AMD EPYC, Intel Xeon).", "r²SCAN relaxation, 128 runs (158 atoms): 118 to 1,079 s each on 16 vCPUs (AMD EPYC, Intel Xeon).", "HSE06 single point, 4 runs (158 atoms): 459 to 984 s each on 16 vCPUs (AMD EPYC, Intel Xeon)."]}